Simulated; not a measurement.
{"formula": "WMoSe4", "space_group": "P-6m2", "property": "point defect", "of": {"defect": "Ni on W's site"}, "method": {"name": "HSE06 supercell at one k-point, with the atoms held where r²SCAN+rVV10 left them after a search in PBEsol, and corrected for its size, with a higher spin's energy counted from its closed shell's by a second code", "program": "VASP 6.6.1, with our DFT code for the band gap and the permittivities, our DFT code for the energy of a higher spin against its closed shell, and pydefect 0.10.1 for the correction", "known_error": "Twelve levels of V to Ni in five semiconductors, none an oxide or halide, lay 0.2 eV too near the valence band on average and up to 0.75. None of those checks against measurement had a state whose energy was counted from its closed shell's by a second code, as one is here."}, "notes": ["Charges from +2 to −4 were calculated, in a supercell of 54 atoms whose images lie 9.9 Å apart. There, at one mean-value k-point, away from Γ, VASP relaxed 34 defect structures with PBEsol, and then, with r²SCAN+rVV10, the best at each charge that the defect held. A relaxation stops, often at its first step in the second functional, once it is predicted to gain under 4 meV more in the first or 8 meV in the second, and that gain is counted. One that runs out of steps may have up to 50 meV left. The size correction (after Kumagai and Oba) uses a static permittivity of 6.6 to 15.5 by axis.", "Only the nearest neighbours are listed, so longer bonds may be left out."], "caution": "Some of these results are doubtful; see the notes after them.", "structure": {"cell": {"a": 3.305, "c": 13.125}, "sites": [["W", "1a", 0, 0, 0], ["Mo", "1d", "1/3", "2/3", 0.5], ["Se", "2h", "1/3", "2/3", 0.1267], ["Se", "2i", "2/3", "1/3", 0.3737]], "relaxed_in": "r²SCAN+rVV10", "starting_structure": "a calculated one from the Open Quantum Materials Database"}, "values": {"host_band_gap_eV": 1.42, "stable_charges": null, "transition_levels": [{"charges": "+1/0", "above_valence_band_eV": null, "below_conduction_band_eV": null}, {"charges": "0/-1", "above_valence_band_eV": 0.78, "below_conduction_band_eV": 0.65}]}, "ground_state": {"method": "r²SCAN+rVV10", "program": "our DFT code", "energy_above_hull_meV_per_atom": 3, "magnetic_order": "none"}, "notes_on_the_results": {"notes": ["VASP then ran HSE06 on five of the defect's structures and on the perfect cell, with the atoms held. Those are the states that were stable in r²SCAN or might become so, and the hybrid hasn't tested any other charge. The valence-band top is the perfect cell's highest level, moved by r²SCAN's step from its k-point to the true top, and the gap of 1.4 eV is HSE06's by our DFT code. These values leave out spin–orbit coupling, which narrows the ground state's gap by 0.07 eV.", "A charge of −2 isn't counted, since its last carriers may belong to the host, and stay near the defect only in so small a cell. But it may be a real state of the defect.", "The level (0/−1) lies 0.78 eV above the valence-band top and 0.65 eV below the conduction-band bottom. (−1/−2) isn't settled, and came out 1.34 eV above the valence-band top and 0.08 eV below the conduction-band bottom.", "At a charge of −2, it has 5 Se at 2.31 to 2.56 Å, where W had 6 Se at 2.53 Å (of which 1 Se is now 3.36 Å away), and lies 0.7 Å off the site. At a charge of −1, with one unpaired electron and 74% of the atoms' spin on four W, it has 5 Se at 2.31 to 2.51 Å, where W had 6 Se at 2.53 Å (of which 1 Se is now 3.37 Å away), and lies 0.6 Å off the site. At a charge of 0, with two unpaired electrons and 77% of the atoms' spin on four W and one Ni, it has 5 Se at 2.31 to 2.53 Å, where W had 6 Se at 2.53 Å (of which 1 Se is now 3.37 Å away), and lies 0.6 Å off the site. At a charge of +1, with one unpaired electron and 68% of the atoms' spin on two W, it has 5 Se at 2.32 to 2.52 Å, where W had 6 Se at 2.53 Å (of which 1 Se is now 3.37 Å away), and lies 0.6 Å off the site.", "Where a closed shell's last filled and first empty orbitals lay close in energy and were at least partly localised, our DFT code relaxed it in r²SCAN+rVV10 both without spin and as a triplet. For the charge of +2, where they lay 0.30 eV apart, the triplet lies 0.14 eV higher than the closed shell once the spread carriers have moved with the band edges (0.06 eV lower before). So the spin at +2 is unsure in r²SCAN+rVV10. For the charge of 0, where they lay 0.34 eV apart, the triplet was then relaxed in VASP too, and there it lies 0.01 eV higher than the closed shell. So the spin at 0 is unsure in r²SCAN+rVV10. For the charge of −2, where they lay 0.35 eV apart, the triplet was then relaxed in VASP too, and there it lies 0.10 eV higher than the closed shell. So the spin at −2 is unsure in r²SCAN+rVV10. Our DFT code then ran HSE06 on both spins, each held at its own structure in r²SCAN+rVV10. The higher spin's energy is VASP's for the closed shell plus our DFT code's difference, and its atoms' spins are our DFT code's, by Hirshfeld's partition. In HSE06 the triplet at +2 is 0.09 eV lower than the closed shell, but the closed shell is kept, since the other's wide orbital gains too much by exchange with itself in so small a cell. That is too near for HSE06 to settle the spin. In HSE06 the triplet at 0 is 0.04 eV lower than the closed shell, and takes its place. That is too near for HSE06 to settle the spin. In HSE06 the triplet at −2 is 0.02 eV higher than the closed shell. That is too near for HSE06 to settle the spin. No state with opposed spins and no net moment was sought.", "Where Ni has a partly filled d or f shell, its levels are less sure, since its structures and spins are r²SCAN's, and a hybrid too can misplace such a shell. That near the conduction-band bottom, and at so high a charge, (−1/−2) may not lie in the gap at all, given the error of the correction for the cell's size.", "With two or more holes, this defect may have a lower structure than the search found, since the atoms around it can then bond or move in more ways than were tried. So the values that this is likeliest to change aren't given, and the others are for the structures that were found.", "The remaining notes are on the crystal's structure and ground state.", "The crystal's relaxation began in space group Amm2 with 6 atoms in the primitive cell, and ended within 0.03 Å of the higher symmetry of space group P-6m2.", "At its size, the gap in r²SCAN+rVV10 is typically 20 to 40% too narrow, by our tests, and can be under half the real one."]}, "run_times": {"this_property": ["Our DFT code, r²SCAN single point, 2 runs (6 atoms): 6 s (96 k-points) and 13 s (363 k-points) on 4 vCPUs (AMD EPYC).", "Our DFT code, r²SCAN single point with band energies, 4 runs (6 atoms): from 12 s (96 k-points, bands at 131 k-points) to 16 s (96 k-points, bands at 56 k-points) on 4 vCPUs (AMD EPYC), summing to 55 s.", "Our DFT code, HSE06 single point with band energies (6 atoms, 128 k-points, bands at 4 k-points): 72 s on 16 vCPUs (AMD EPYC).", "Our DFT code, r²SCAN DFPT Γ-point phonons, permittivity and Born charges with their ground state (6 atoms, 200 k-points, further k-points of its own for the field's response): 44 s on 16 vCPUs (AMD EPYC).", "pydefect, finite-size charge corrections, 50 runs: 2 to 4 s each on 4 vCPUs, summing to 1.9 min.", "Our DFT code, r²SCAN+rVV10 relaxation of a supercell's atoms, to compare its spins, 6 runs (54 atoms, 1 k-point): from 59 s (1 step) to 17 min (spin-polarised, 10 steps) on 4 vCPUs (Intel Xeon), summing to 34 min.", "Our DFT code, HSE06 single point of a supercell, to compare its spins, 6 runs (54 atoms, 1 k-point): from 1.9 min to 6.0 min (spin-polarised) on 4 vCPUs (Intel Xeon), summing to 22 min.", "Its runs, timed or not, include those on the perfect crystal, and the semilocal search for the defect's structures."]}}